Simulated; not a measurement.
{"formula": "TiMnGa2", "space_group": "P4/mmm", "property": "Bader charges", "method": {"name": "r²SCAN, with Bader's analysis of the density", "program": "our DFT code", "known_error": "In our tests on over 100 crystals, our DFT code's and VASP's mean charges of an element differed by 0.01 e in the median, and by about 0.3 e at most, in perchlorates, where our DFT code's match a calculation with all the electrons."}, "notes": ["A Bader charge is not an oxidation state: in a salt it's usually smaller, and in an alloy it also counts how the atoms share the space.", "Our own script averages the atoms' charges, and gives any maximum of the density on a bond between two like atoms of a non-metal or metalloid to those atoms.", "Electrons between the atoms, as in an electride, count as an atom's unless the density has a maximum there.", "The remaining notes are on the crystal's structure and ground state.", "r²SCAN can give a metal moments that are too large, or that the real one lacks, and can choose the wrong order."], "values": {"mean_charges_e": {"Ti": 1.14, "Mn": 0.1, "Ga": -0.62}, "mean_basin_volumes_Å3": {"Ti": 11.1, "Mn": 14.0, "Ga": 17.3}}, "structure": {"cell": {"a": 3.909, "c": 3.9}, "sites": [["Ti", "1a", 0, 0, 0], ["Mn", "1c", 0.5, 0.5, 0], ["Ga", "2e", 0, 0.5, 0.5]], "relaxed_in": "r²SCAN", "starting_structure": "a calculated one from the Alexandria database"}, "ground_state": {"method": "r²SCAN", "program": "our DFT code", "energy_above_hull_meV_per_atom": 0, "magnetic_order": "ferromagnetic"}, "run_times": {"this_property": ["Our DFT code, r²SCAN single point with Bader charges (4 atoms, 3,528 k-points, spin-polarised): 53 s on 4 vCPUs (AMD EPYC)."]}}